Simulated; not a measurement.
{"formula": "Y2Au5Ga3", "space_group": "Cmc2_1", "property": "relaxed structure and formation energy", "method": {"name": "r²SCAN", "program": "our DFT code", "known_error": "On alloys and other crystals with few anions or none in our tests, it missed measured formation enthalpies by 0.05 eV per atom and volumes by 1.5% on average. Its competing phases and elements may have used any of our builds. Put on one zero, their energies agreed within 0.13 meV per atom in nine of ten, but about one magnetic run in fifty ended in another state."}, "notes": ["A learned potential took the relaxation's first steps, and DFT finished it. No distortion of lower symmetry was looked for, except any that an order of spins or orbitals brings, so the crystal may be unstable against one.", "The values with spin–orbit coupling rest on a further run, with no atom moved. All the others leave it out. In our tests on six compounds, our DFT code and VASP differed by 0.01 eV per atom on average in the coupling's effect on the formation energy.", "The hull is built from a list of measured and predicted phases of these elements, in the same method. Most of those were relaxed by a learned potential and then loosely by DFT, which in a few left the potential's cell as it was.", "In our tests the cohesive energies of 22 transition metals missed by 0.4 eV per atom on average, and a compound carries its elements' errors in proportion.", "The states at the Fermi level are averaged over about 0.1 eV.", "A label such as Y1 counts that element's sites, in the structure's order.", "The formation energy is relative to hcp Y (ferromagnetic in r²SCAN, unlike the real metal; the moments lower that metal by about 40 meV per Y atom), fcc Au and α-Ga.", "Our list of phases has no other structure of this formula, so none was compared."], "values": {"formation_energy_eV_per_atom": -0.646, "energy_above_hull_meV_per_atom": 16, "cohesive_energy_eV_per_atom": 4.03, "band_gap_eV": 0.0, "states_at_fermi_level_per_eV_per_atom": 0.41, "unenhanced_sommerfeld_coefficient_mJ_per_K2_per_mol_of_atoms": 0.96, "density_g_per_cm3": 11.83, "volume_Å3_per_atom": 19.26, "magnetic_order": "none", "formation_energy_with_spin_orbit_eV_per_atom": -0.666, "band_gap_with_spin_orbit_eV": 0.0, "states_at_fermi_level_with_spin_orbit_per_eV_per_atom": 0.4, "dimensions_of_bonding": 3, "is_polar": true, "nearest_neighbours_Å": {"Au–Ga": 2.55, "Y–Au": 3.04, "Y–Ga": 3.05}, "neighbours": {"Y1": "8 Au at 3.04 to 3.34 Å, 6 Ga at 3.05 to 3.24 Å and 2 Y at 3.65 Å", "Y2": "6 Ga at 3.09 to 3.54 Å and 11 Au at 3.09 to 3.83 Å", "Au1": "3 Ga (2 at 2.59 and 1 at 2.67 Å), 3 Au (1 at 2.77 and 2 at 3.03 Å) and 4 Y (1 at 3.04, 2 at 3.15 and 1 at 3.34 Å)", "Au2": "4 Ga (1 at 2.56, 1 at 2.74 and 2 at 2.77 Å), 5 Au (1 at 2.94, 2 at 3.10 and 2 at 3.24 Å) and 3 Y (2 at 3.21 and 1 at 3.35 Å)", "Au3": "3 Ga (1 at 2.55 and 2 at 2.64 Å), 4 Au (1 at 2.77, 1 at 2.94 and 2 at 3.10 Å) and 3 Y (1 at 3.09 and 2 at 3.11 Å)", "Au4": "4 Ga (1 at 2.62, 1 at 2.65 and 2 at 3.27 Å), 7 Au at 2.84 to 3.63 Å and 4 Y (2 at 3.33, 1 at 3.75 and 1 at 3.83 Å)", "Au5": "4 Ga (2 at 2.58, 1 at 2.61 and 1 at 2.74 Å), 1 Au at 2.84 Å and 5 Y (2 at 3.11, 2 at 3.19 and 1 at 3.34 Å)", "Ga1": "6 Au (4 at 2.56 to 2.67 and 2 at 3.27 Å) and 4 Y (1 at 3.05, 2 at 3.09 and 1 at 3.24 Å)", "Ga2": "7 Au at 2.55 to 2.77 Å and 3 Y (2 at 3.30 and 1 at 3.54 Å)", "Ga3": "5 Au at 2.59 to 2.74 Å and 5 Y (2 at 3.12, 2 at 3.22 and 1 at 3.35 Å)"}, "shortest_distances_of_other_pairs_Å": {"Ga–Ga": 3.68}, "lowest_mixture_of_other_formulas": [{"formula": "YAu2Ga2", "space_group": "P4/nmm", "share_of_atoms": 0.667, "formation_energy_eV_per_atom": -0.667, "structure_is_from": "OQMD"}, {"formula": "YAu3", "space_group": "Pmmn", "share_of_atoms": 0.178, "formation_energy_eV_per_atom": -0.759, "structure_is_from": "the Materials Project"}, {"formula": "Y2Au9Ga3", "space_group": "C2/c", "share_of_atoms": 0.156, "formation_energy_eV_per_atom": -0.525, "structure_is_from": "Alexandria"}], "energy_above_that_mixture_meV_per_atom": 16}, "structure": {"cell": {"a": 4.447, "b": 24.501, "c": 7.069}, "sites": [["Y", "4a", 0, 0.0184, 0], ["Y", "4a", 0, 0.3248, 0.011], ["Au", "4a", 0, 0.1059, 0.3052], ["Au", "4a", 0, 0.1987, 0.8284], ["Au", "4a", 0, 0.2172, 0.2394], ["Au", "4a", 0, 0.3807, 0.5171], ["Au", "4a", 0, 0.4502, 0.1962], ["Ga", "4a", 0, 0.1031, 0.6829], ["Ga", "4a", 0, 0.2742, 0.5415], ["Ga", "4a", 0, 0.4485, 0.8087]], "relaxed_in": "r²SCAN", "before_relaxation": {"source": "a calculated one from the Alexandria database", "space_group": "Cmc2_1", "cell": {"a": 4.497, "b": 24.743, "c": 7.126}, "sites": [["Y", "4a", 0, 0.0182, 0], ["Y", "4a", 0, 0.3247, 0.0084], ["Au", "4a", 0, 0.1047, 0.3071], ["Au", "4a", 0, 0.1999, 0.8222], ["Au", "4a", 0, 0.2153, 0.2338], ["Au", "4a", 0, 0.3806, 0.5152], ["Au", "4a", 0, 0.4502, 0.1946], ["Ga", "4a", 0, 0.1035, 0.6855], ["Ga", "4a", 0, 0.2733, 0.5347], ["Ga", "4a", 0, 0.449, 0.8078]]}}, "notes_on_the_results": {"notes": ["The relaxed crystal is itself among the listed phases, one from Alexandria.", "No lower state came from starting with parallel or opposed spins."]}, "run_times": {"relaxation_and_ground_state": ["The learned potential PET-MAD, first guess at the structure, which DFT may not use (20 atoms): 15 s on 4 vCPUs (AMD EPYC).", "Our DFT code, r²SCAN single point, 11 runs: from 34 s (20 atoms, 135 k-points, light settings) to 6.2 min (40 atoms, 72 k-points, spin-polarised, light settings) on 4 vCPUs, summing to 18 min.", "Our DFT code, r²SCAN single point, 2 runs (spin-polarised, light settings): 19 s (20 atoms, 135 k-points) and 2.1 min (40 atoms, 96 k-points) on 16 vCPUs (AMD EPYC).", "Our DFT code, r²SCAN relaxation (20 atoms, 120 k-points, 5 steps): 2.8 min on 4 vCPUs (Intel Xeon Platinum 8259CL).", "Our DFT code, r²SCAN single point with band energies (20 atoms, 120 k-points, bands at 123 k-points): 2.9 min on 4 vCPUs (Intel Xeon 6975P-C).", "Our DFT code, r²SCAN single point with density of states (20 atoms, 80 k-points, 640-point k-mesh for the density of states): 4.4 min on 4 vCPUs (Intel Xeon Platinum 8124M).", "Our DFT code, r²SCAN+SOC single point with density of states (20 atoms, 80 k-points, 640-point k-mesh for the density of states): 8 s on one H100 GPU.", "Together these used 2.5 vCPU-hours and 8 s of an H100."]}}